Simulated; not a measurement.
{"formula": "Ba3YB9O18", "space_group": "P6_3/m", "property": "elastic stiffness", "method": {"name": "r²SCAN, from the stresses under strains of about 1% with the atoms relaxed, at 0 K", "program": "dft", "known_error": "In our tests of r²SCAN on semiconductors and insulators without moments, the bulk modulus was typically 6% from the measured one (167 crystals), and the shear modulus 4%, mostly too high (57)."}, "notes": ["The constants are the independent ones, in Voigt's notation, with x along a and y in the plane of a and b.", "The first three moduli are a polycrystal's, as Hill's means of Reuss's and Voigt's bounds, and they give the sound speeds and the Debye temperature. The hydrostatic bulk modulus is a single crystal's, in the limit of zero pressure. The minimum conductivity is Cahill's estimate of what vibrations alone would carry in the same solid fully disordered, at high temperature, and isn't the crystal's.", "An elastically stable crystal can still have unstable vibrations.", "The remaining notes are on the crystal's structure and ground state.", "The gap in r²SCAN is typically 20 to 30% too narrow, by our tests."], "caution": "Some of these results are doubtful; see the notes after them.", "values": {"bulk_modulus_GPa": 57.5, "shear_modulus_GPa": 30.8, "young_modulus_GPa": 78.4, "poisson_ratio": 0.27, "elastically_stable": true, "elastic_constants_GPa": {"C11": 157, "C12": 56.6, "C13": 27.8, "C33": 56.5, "C44": 18.4}, "density_g_per_cm3": 3.87, "hydrostatic_bulk_modulus_GPa": 48.9, "bulk_modulus_bounds_GPa": [48.9, 66.2], "shear_modulus_bounds_GPa": [26.9, 34.7], "universal_anisotropy_index": 1.8, "bulk_over_shear_modulus": 1.87, "young_moduli_along_x_y_z_GPa": [131, 131, 49.3], "linear_compressibilities_along_x_y_z_per_TPa": [2.72, 2.72, 15.0], "longitudinal_sound_speed_km_per_s": 5.04, "transverse_sound_speed_km_per_s": 2.82, "mean_sound_speed_km_per_s": 3.14, "debye_temperature_K": 405, "minimum_lattice_thermal_conductivity_W_per_m_K": 1.1}, "measured": ["Measured: density 3.89 g/cm³ (calculated from X-ray cell)."], "structure": {"cell": {"a": 7.215, "c": 16.859}, "sites": [["Ba", "2a", 0, 0, 0.25], ["Ba", "4f", "1/3", "2/3", 0.1303], ["Y", "2b", 0, 0, 0], ["B", "6h", 0.4951, 0.1165, 0.25], ["B", "12i", 0.1647, 0.4495, 0.5824], ["O", "6h", 0.0814, 0.4143, 0.25], ["O", "6h", 0.458, 0.2905, 0.25], ["O", "12i", 0.0042, 0.2495, 0.5828], ["O", "12i", 0.1234, 0.62, 0.5816]], "relaxed_in": "r²SCAN", "starting_structure": "a measured one from the Crystallography Open Database"}, "ground_state": {"method": "r²SCAN", "program": "dft", "energy_above_hull_meV_per_atom": 8, "magnetic_order": "none"}, "notes_on_the_results": {"notes": ["The crystal is so anisotropic that its polycrystal's bulk modulus, and what follows from that, is only a rough guide."]}, "run_times": {"this_property": ["r²SCAN relaxation in a fixed cell for the elastic constants, 5 runs (62 atoms, 32 k-points): from 23 s (2 steps) to 2.1 min (7 steps) on 16 vCPUs (AMD EPYC), summing to 5.5 min."]}}